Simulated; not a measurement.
{"material": "amorphous SiO₂/largely crystalline HfO₂ with an oxide layer of 50% Ba and 50% Sr", "family": "dipole layers between amorphous silica and largely crystalline hafnia", "design": {"dopant": "Ba", "codopant": "Sr", "share": 50}, "added_cations_1e14_per_cm2": {"Ba": 3.63, "Sr": 3.63}, "method": "Learned potentials made this structure. NEP89 quenched the two films, and PET-MAD relaxed them, and then, with every mass set to 25 u, melted the middle of the stack at 5000 K, held it at 3200 K for 4.5 ps, cooled it to 1400 K in 9 ps and then to 100 K, and relaxed it. r²SCAN at 500 eV (PAW, Γ point, dipole correction) then relaxed it for up to 12 steps, towards 0.12 eV/Å. Atoms tagged 0 stayed where the potentials put them, and those tagged 2 moved as one body. The undoped stacks' and crystalline oxides' values were calculated beforehand in the DFT code, with the same PAW files. A threshold shift is the vacuum step of a blank, which is the same stack with a layer of HfO₂, less this stack's.", "check_against_measurements": "This method missed its check: for six elements, differences between mean shifts were 0.32 V off, where 0.25 was allowed and predicting no change gives 0.44. That supports a large change's direction, and not its size. The other quantities are unchecked. No measured shift was compared for Ba. Measured with Sr alone, in other stacks: the most negative of five caps of unknown dose (Kirsch et al., Applied Physics Letters, 2008), whose shifts were 0.25 to 0.6 V in size (Sivasubramani et al., VLSI Symposium 2007).", "limits": "There is no silicon channel, gate metal or fixed charge, and the layer was put at the interface by hand. The potentials have no explicit long-range electrostatics. PET-MAD's energies favour large dipoles more than r²SCAN's do, so it probably exaggerates differences between layers. The slab's free faces can set its gap. The melt's height is fixed by an assumed volume for each oxide, which the added thickness mostly repeats.", "note": "This is one small glass. Its step scatters from glass to glass by 0.6 to 1.2 V, depending on the layer, so only the mean of many is a prediction. A state's shares are as the DFT code divides it among the atoms, and another division would give other shares.", "zero_of_the_shifts": "The blank only adds HfO₂ to HfO₂, which should shift nothing, yet its vacuum step lies 0.26 ± 0.05 V from that of the stack with no layer, for an unknown cause. So the zero of these shifts is unsure by about that much, and those from the blank were mostly more negative than the measured ones.", "threshold_shift_of_all_cells_V": {"mean": -1.174, "standard_error": 0.09, "cells": 127, "mean_from_the_stack_with_no_layer": -0.912}, "r2SCAN": {"vacuum_step_hafnia_less_silica_eV": -0.825, "slab_gap_eV": 4.01, "highest_filled_state_shares": {"O": 0.93, "Si": 0.01, "Hf": 0.03, "Ba": 0.01, "Sr": 0.01}, "lowest_empty_state_shares": {"O": 0.61, "Si": 0.11, "Hf": 0.01, "Ba": 0.14, "Sr": 0.14}, "threshold_shift_V": -0.835, "largest_force_left_eV_per_angstrom": 0.118, "dopants": {"Ba": {"effective_coordination_number": 5.98, "oxygen_bond_angstrom": 2.705, "share_of_its_oxygens_on_Si": 0.44, "share_of_its_oxygens_on_Hf": 0.56}, "Sr": {"effective_coordination_number": 4.39, "oxygen_bond_angstrom": 2.471, "share_of_its_oxygens_on_Si": 0.38, "share_of_its_oxygens_on_Hf": 0.62}}, "Si_O_Si_bridges": 44, "oxygens_on_one_Si": 8, "O_O_bonds": 0}, "structure_from_the_learned_potentials": {"cell_angstrom": [10.5, 10.5, 29.0], "elements": "O O O O O O Si O O O O Si O Si O O O O O O Si Si O O O Si O O Si Si O O Si O O O Si Si O O O Si O Si O Si O O O O O Si Si Si O O Si Si O Si O Si O Si O O O Si O O O Si O Hf Hf O O Hf O Hf Hf O O Hf O O Hf O O O O O Hf Hf Hf O O O O O O Hf O Hf O O O Hf O Hf O Hf Hf Hf O O Hf O O O O O O Hf O O O O O O O O Hf O O O Hf Hf O O Hf Hf O O O O Ba Ba Ba Sr O Sr O O O Ba Sr Sr O O", "tags": "0111001010010010101010111001010000101100101101000110011100100100110111011222112211222222211111112221222212221112211111212111122211211221212221111111111111111111", "positions_angstrom": [[5.513, 0.102, 5.344], [9.645, 0.503, 9.487], [10.014, 8.289, 13.679], [6.18, 7.322, 10.329], [1.048, 9.253, 6.108], [4.401, 6.578, 8.233], [4.425, 3.475, 9.541], [0.268, 1.223, 5.303], [5.746, 0.913, 12.468], [9.171, 1.807, 7.29], [7.974, 6.078, 5.175], [6.274, 1.242, 10.999], [6.774, 4.021, 6.154], [9.333, 6.546, 7.917], [7.926, 1.42, 11.19], [2.059, 8.61, 8.422], [9.007, 9.241, 11.375], [5.366, 3.629, 8.235], [9.329, 6.518, 9.47], [2.837, 3.448, 8.795], [5.089, 7.734, 9.192], [8.251, 4.642, 5.954], [4.326, 4.563, 10.764], [7.807, 7.162, 12.406], [5.184, 2.236, 10.312], [6.03, 10.327, 8.359], [4.247, 4.987, 6.191], [6.323, 0.02, 9.914], [10.263, 1.562, 8.442], [2.377, 8.633, 9.993], [8.074, 7.434, 7.362], [4.642, 2.486, 5.936], [9.298, 1.867, 5.669], [9.106, 3.44, 5.232], [10.394, 0.895, 11.939], [2.879, 0.58, 5.844], [6.145, 10.258, 13.609], [1.179, 6.134, 11.655], [4.71, 0.629, 7.818], [7.489, 8.835, 5.248], [2.17, 0.647, 13.18], [4.408, 0.924, 6.228], [1.827, 7.359, 10.821], [1.524, 0.73, 11.738], [7.22, 0.104, 7.305], [5.288, 4.738, 12.183], [5.75, 8.758, 8.121], [9.016, 5.047, 7.343], [2.831, 7.26, 6.287], [1.975, 2.171, 10.994], [1.879, 9.985, 10.744], [1.318, 0.357, 6.224], [1.547, 7.996, 7.014], [1.611, 3.356, 9.908], [1.824, 5.878, 13.086], [1.206, 4.693, 10.776], [7.268, 7.373, 5.929], [4.265, 6.544, 6.611], [5.888, 8.882, 12.676], [5.257, 3.793, 6.622], [1.049, 0.831, 7.761], [6.286, 7.486, 11.965], [5.643, 7.14, 5.968], [7.098, 10.354, 5.693], [6.762, 4.266, 11.845], [3.984, 8.526, 10.099], [0.276, 7.023, 7.297], [9.165, 0.325, 11.024], [5.24, 6.384, 12.554], [0.196, 2.949, 9.192], [8.124, 0.929, 5.031], [9.274, 7.894, 12.336], [0.725, 2.483, 18.773], [0.402, 1.897, 23.538], [0.402, 7.152, 23.536], [5.654, 3.05, 23.96], [2.258, 6.783, 16.181], [5.627, 3.292, 18.477], [9.156, 8.302, 23.961], [9.153, 9.737, 22.432], [0.305, 0.772, 19.777], [9.186, 9.87, 20.298], [2.147, 8.3, 23.962], [7.402, 7.154, 23.541], [7.401, 0.648, 21.952], [3.901, 0.648, 21.95], [2.152, 4.486, 22.439], [5.652, 8.301, 23.969], [9.152, 5.86, 23.91], [5.592, 4.668, 20.32], [5.72, 1.878, 19.96], [5.417, 7.581, 16.547], [5.462, 8.58, 18.138], [1.821, 8.225, 17.369], [7.368, 0.652, 19.685], [5.88, 7.107, 19.537], [7.405, 3.374, 22.145], [3.902, 5.899, 21.954], [0.405, 5.891, 21.957], [7.437, 9.516, 18.249], [0.404, 3.365, 22.147], [3.901, 7.15, 23.541], [5.649, 0.61, 23.906], [2.151, 9.735, 22.431], [1.952, 9.601, 15.982], [0.402, 8.615, 22.138], [2.155, 5.858, 23.911], [5.654, 4.49, 22.435], [4.319, 10.246, 18.022], [4.034, 0.65, 19.79], [0.757, 7.806, 19.17], [5.652, 9.738, 22.437], [9.156, 4.488, 22.438], [7.362, 5.775, 19.878], [8.849, 7.049, 19.505], [9.163, 4.648, 20.318], [2.139, 3.825, 18.179], [5.644, 9.876, 20.304], [2.15, 3.047, 23.968], [9.278, 3.186, 16.399], [3.902, 3.373, 22.15], [3.481, 7.722, 18.711], [2.138, 5.088, 20.13], [4.03, 6.13, 19.793], [2.232, 3.723, 16.236], [9.151, 0.607, 23.905], [3.903, 8.622, 22.152], [0.401, 0.641, 21.953], [7.38, 4.536, 18.322], [5.34, 3.151, 16.546], [7.401, 5.9, 21.957], [7.35, 1.964, 18.041], [9.341, 8.725, 18.488], [9.152, 3.049, 23.964], [5.65, 5.859, 23.909], [4.965, 10.292, 14.682], [7.402, 1.904, 23.534], [0.22, 6.028, 19.833], [7.401, 8.622, 22.15], [2.151, 0.605, 23.903], [3.901, 1.9, 23.535], [9.141, 3.287, 18.334], [2.154, 10.42, 20.238], [4.043, 4.888, 18.246], [10.103, 6.512, 11.857], [10.165, 8.003, 16.787], [3.455, 1.182, 16.111], [2.327, 3.381, 13.529], [0.018, 5.723, 15.54], [10.035, 9.982, 15.238], [0.024, 10.316, 18.063], [7.264, 2.208, 15.535], [9.035, 1.864, 19.881], [4.598, 4.1, 13.49], [7.602, 0.065, 14.232], [3.119, 8.522, 13.922], [4.409, 5.438, 15.866], [8.687, 4.694, 10.626], [3.52, 2.356, 18.72], [0.258, 4.956, 18.146]]}, "structure_after_r2SCAN": {"cell_angstrom": [10.5, 10.5, 29.0], "elements": "O O O O O O Si O O O O Si O Si O O O O O O Si Si O O O Si O O Si Si O O Si O O O Si Si O O O Si O Si O Si O O O O O Si Si Si O O Si Si O Si O Si O Si O O O Si O O O Si O Hf Hf O O Hf O Hf Hf O O Hf O O Hf O O O O O Hf Hf Hf O O O O O O Hf O Hf O O O Hf O Hf O Hf Hf Hf O O Hf O O O O O O Hf O O O O O O O O Hf O O O Hf Hf O O Hf Hf O O O O Ba Ba Ba Sr O Sr O O O Ba Sr Sr O O", "tags": "0111001010010010101010111001010000101100101101000110011100100100110111011222112211222222211111112221222212221112211111212111122211211221212221111111111111111111", "positions_angstrom": [[5.513, 0.102, 5.344], [9.646, 0.528, 9.492], [10.09, 8.319, 13.453], [6.177, 7.259, 10.294], [1.048, 9.253, 6.108], [4.401, 6.578, 8.233], [4.412, 3.453, 9.52], [0.268, 1.223, 5.303], [5.661, 0.861, 12.409], [9.171, 1.807, 7.29], [7.974, 6.078, 5.175], [6.25, 1.227, 10.98], [6.774, 4.021, 6.154], [9.333, 6.546, 7.917], [7.902, 1.381, 11.187], [2.059, 8.61, 8.422], [8.946, 9.167, 11.21], [5.366, 3.629, 8.235], [9.329, 6.515, 9.469], [2.837, 3.448, 8.795], [5.089, 7.729, 9.187], [8.251, 4.642, 5.954], [4.327, 4.54, 10.732], [7.82, 7.124, 12.355], [5.153, 2.203, 10.274], [6.03, 10.327, 8.359], [4.247, 4.987, 6.191], [6.325, 0.004, 9.905], [10.263, 1.562, 8.442], [2.373, 8.564, 9.982], [8.074, 7.434, 7.362], [4.642, 2.486, 5.936], [9.298, 1.867, 5.669], [9.106, 3.44, 5.232], [10.344, 0.782, 11.962], [2.879, 0.58, 5.844], [6.054, 10.161, 13.513], [1.192, 6.074, 11.601], [4.71, 0.629, 7.818], [7.489, 8.835, 5.248], [2.174, 0.659, 13.108], [4.408, 0.924, 6.228], [1.808, 7.228, 10.671], [1.469, 0.638, 11.702], [7.22, 0.104, 7.305], [5.337, 4.642, 12.11], [5.75, 8.758, 8.121], [9.016, 5.047, 7.343], [2.831, 7.26, 6.287], [1.886, 2.032, 10.856], [1.802, 9.85, 10.775], [1.318, 0.357, 6.224], [1.547, 7.996, 7.014], [1.594, 3.3, 9.86], [1.916, 5.883, 12.998], [1.212, 4.585, 10.802], [7.268, 7.373, 5.929], [4.265, 6.544, 6.611], [5.806, 8.791, 12.598], [5.257, 3.793, 6.622], [1.049, 0.831, 7.761], [6.284, 7.407, 11.929], [5.643, 7.14, 5.968], [7.098, 10.354, 5.693], [6.795, 4.151, 11.721], [3.98, 8.502, 10.105], [0.276, 7.023, 7.297], [9.121, 0.272, 11.002], [5.304, 6.26, 12.526], [0.171, 2.984, 9.126], [8.124, 0.929, 5.031], [9.284, 7.845, 12.187], [0.205, 2.418, 18.33], [-0.135, 1.834, 23.081], [-0.134, 7.088, 23.079], [5.118, 2.987, 23.502], [1.813, 6.715, 15.937], [5.115, 3.222, 18.076], [8.619, 8.238, 23.504], [8.616, 9.673, 21.975], [-0.223, 0.715, 19.328], [8.655, 9.801, 19.839], [1.611, 8.236, 23.505], [6.865, 7.09, 23.084], [6.865, 0.584, 21.494], [3.365, 0.584, 21.492], [1.616, 4.422, 21.982], [5.116, 8.238, 23.512], [8.616, 5.796, 23.452], [5.073, 4.602, 19.872], [5.201, 1.804, 19.546], [4.774, 7.619, 16.037], [4.95, 8.552, 17.682], [1.339, 8.169, 17.083], [6.842, 0.581, 19.234], [5.374, 7.008, 18.996], [6.869, 3.31, 21.688], [3.366, 5.835, 21.497], [-0.131, 5.827, 21.5], [6.903, 9.436, 17.808], [-0.133, 3.301, 21.69], [3.365, 7.086, 23.084], [5.113, 0.546, 23.449], [1.615, 9.671, 21.974], [1.612, 9.547, 15.734], [-0.134, 8.551, 21.681], [1.618, 5.794, 23.454], [5.117, 4.427, 21.978], [3.828, 10.208, 17.61], [3.502, 0.597, 19.357], [0.209, 7.767, 18.824], [5.115, 9.675, 21.98], [8.619, 4.425, 21.981], [6.845, 5.702, 19.419], [8.317, 6.949, 18.975], [8.634, 4.578, 19.862], [1.617, 3.773, 17.755], [5.115, 9.798, 19.854], [1.614, 2.983, 23.51], [8.787, 3.09, 15.97], [3.366, 3.309, 21.693], [2.985, 7.713, 18.369], [1.61, 5.031, 19.667], [3.52, 6.069, 19.36], [1.75, 3.676, 15.817], [8.615, 0.544, 23.448], [3.367, 8.558, 21.695], [-0.135, 0.577, 21.496], [6.856, 4.474, 17.859], [4.813, 3.103, 16.158], [6.865, 5.836, 21.5], [6.821, 1.902, 17.614], [8.81, 8.663, 18.043], [8.616, 2.986, 23.507], [5.114, 5.796, 23.452], [4.921, 10.294, 14.617], [6.866, 1.84, 23.077], [-0.317, 5.955, 19.384], [6.865, 8.558, 21.693], [1.614, 0.541, 23.446], [3.365, 1.836, 23.078], [8.623, 3.21, 17.889], [1.62, 10.35, 19.776], [3.52, 4.833, 17.823], [10.103, 6.39, 11.83], [9.72, 7.952, 16.398], [3.064, 1.141, 15.732], [2.309, 3.353, 13.27], [-0.36, 5.731, 15.116], [9.787, 10.089, 14.988], [-0.517, 10.279, 17.61], [6.738, 2.231, 15.061], [8.509, 1.796, 19.44], [4.663, 3.931, 13.377], [7.535, -0.033, 14.032], [3.041, 8.422, 13.932], [3.967, 5.39, 15.512], [8.717, 4.594, 10.5], [2.997, 2.302, 18.302], [-0.259, 4.891, 17.694]]}, "run_times": ["melt and quench of 2 cells with the learned potential PET-MAD, 64 runs (160 atoms): 2,020 to 5,320 s each on 4 vCPUs (AMD EPYC, Intel Xeon).", "r²SCAN relaxation, 127 runs (160 atoms): 115 to 1,219 s each on 16 vCPUs (AMD EPYC, Intel Xeon).", "HSE06 single point, 4 runs (160 atoms): 393 to 486 s each on 16 vCPUs (AMD EPYC)."]}